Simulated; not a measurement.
{"formula": "K2Tl2IrO6", "space_group": "C2/m", "property": "band gap", "method": {"name": "HSE06, without phonons or spin–orbit coupling", "program": "dft", "known_error": "In our tests HSE06 and r²SCAN disagreed on which magnets are half-metals, as on Co₂MnSi and Co₂FeSi, and we have no test of one spin's gap against measurement."}, "notes": ["HSE06 exaggerates a metal's splitting of the spins, and can make a half-metal of one that really has no such gap, or no moments.", "The calculation keeps the crystal's symmetry, so it could miss a gap that needs orbitals or charges to order, or atoms to pair.", "Spin–orbit coupling, which is left out, can open a gap in a partly filled 4d or 5d shell.", "An atomic sphere holds only a third to three quarters of a 4d or 5d ion's spin.", "The remaining notes are on the crystal's structure and ground state.", "Without a U, r²SCAN can turn an insulating oxide or halide with moments into a metal.", "The magnetic orders were compared without spin–orbit coupling, which is strong on Ir, and can change which is lowest.", "r²SCAN can give a metal moments that are too large, or that the real one lacks, and can choose the wrong order."], "caution": "The crystal's structure or ground state is in some doubt; see the notes after the results.", "values": {"band_gap_eV": 0.0, "gap_of_one_spin_eV": 1.7, "sizes_of_the_largest_moments_within_atomic_spheres_μB": {"Ir": 0.57}}, "structure": {"cell": {"a": 5.912, "b": 9.949, "c": 6.386, "beta": 108.29}, "sites": [["K", "4g", 0, 0.1721, 0], ["Tl", "4h", 0, 0.3363, 0.5], ["Ir", "2c", 0, 0, 0.5], ["O", "4i", 0.2209, 0, 0.3226], ["O", "8j", 0.2021, 0.1446, 0.6777]], "relaxed_in": "r²SCAN", "starting_structure": "a calculated one from the Alexandria database"}, "ground_state": {"method": "r²SCAN", "program": "dft", "energy_above_hull_meV_per_atom": 0, "band_gap_eV": 0.0, "band_gap_with_spin_orbit_eV": 0.0, "magnetic_order": "ferromagnetic", "kind_of_order_is_decided_in_this_method": false}, "notes_on_the_results": {"notes": ["It is a half-metal in HSE06: the majority spin has a gap of 1.70 eV, with the Fermi level about 0.7 eV above the gap's lower edge.", "In r²SCAN it is a half-metal too.", "The remaining notes are on the crystal's structure and ground state.", "The magnetic order is undecided, since the lowest states are too close to rank with confidence.", "The ground state's Fermi level lies about 0.4 eV below a gap of about 0.3 eV, with 1 hole between them for every 11 atoms."]}, "run_times": {"this_property": ["HSE06 single point with band energies (11 atoms, 100 k-points, bands at 9 k-points, spin-polarised): 3.0 min on 16 vCPUs (Intel Xeon).", "PBEsol+U single point, 4 runs (11 atoms, 18 k-points, spin-polarised): 7 to 11 s each on 4 vCPUs (Intel Xeon), summing to 36 s.", "PBEsol+U search for the lowest filling of the orbitals (11 atoms, 18 k-points, spin-polarised, light settings): 95 s on 4 vCPUs (Intel Xeon).", "HSE06 single point with band energies (11 atoms, 100 k-points, bands at 9 k-points, spin-polarised): 6.4 min on 16 vCPUs (Intel Xeon).", "Together these used 2.7 vCPU-hours."]}}